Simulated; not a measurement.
{"formula": "Rb3Y2ScSe6", "space_group": "C2/m", "property": "band gap", "method": {"name": "HSE06, without phonons or spin–orbit coupling, but for the values that name the coupling", "program": "dft", "known_error": "In our tests on 150 semiconductors to which it gave 1 to 4 eV, HSE06 missed the measured gap by 0.3 eV on average, and was up to about 1 eV too narrow in ionic ones."}, "notes": ["HSE06's band edges were sought on its k-mesh, at points where the ground state's bands lie at or near their edges, and where its own levels pointed to a narrower gap. So a place that symmetry doesn't fix is usually taken from those bands, and is only rough.", "The change that spin–orbit coupling makes to the gap is from HSE06 made self-consistent with it.", "In our tests on 16 gaps under 4 eV, HSE06 with the coupling was 0.2 eV narrower than measured on average, and it can be 1 eV narrower in an ionic crystal.", "Coordinates of k are in the reciprocal axes of the conventional cell."], "values": {"band_gap_eV": 2.6, "gap_type": "indirect", "valence_top_at": "Γ", "conduction_bottom_at": "zone-boundary point k = (0, 1, 0)", "least_direct_gap_eV": 3.16, "least_direct_gap_at": "near k = (0, 0.89, 0)", "band_gap_with_spin_orbit_eV": 2.45, "least_direct_gap_with_spin_orbit_eV": 3.13}, "structure": {"cell": {"a": 7.16, "b": 12.403, "c": 8.234, "beta": 106.86}, "sites": [["Rb", "2a", 0, 0, 0], ["Rb", "4g", 0, 0.3303, 0], ["Y", "4h", 0, 0.1664, 0.5], ["Sc", "2d", 0, 0.5, 0.5], ["Se", "4i", 0.2436, 0, 0.6952], ["Se", "8j", 0.2254, 0.3392, 0.6939]], "relaxed_in": "r²SCAN+rVV10", "starting_structure": "a calculated one from the Alexandria database"}, "ground_state": {"method": "r²SCAN+rVV10", "program": "dft", "energy_above_hull_meV_per_atom": 6, "band_gap_eV": 2.06, "magnetic_order": "none"}, "run_times": {"this_property": ["HSE06 single point with band energies, 2 runs (12 atoms, bands at 6 k-points): 29 s (18 k-points) and 57 s (30 k-points) on 16 vCPUs (Intel Xeon).", "r²SCAN+SOC single point with band energies (12 atoms, 3×3×3 k-mesh, with a search for the band edges over many further k-points): 14 s on 16 vCPUs (Intel Xeon).", "HSE06+SOC single point with band energies (12 atoms, 18 k-points, bands at 2 k-points): 93 s on 32 vCPUs (Intel Xeon).", "r²SCAN single point, 2 runs (12 atoms): 14 s (30 k-points) and 31 s (108 k-points) on 4 vCPUs (Intel Xeon).", "r²SCAN single point with band energies, 3 runs (12 atoms, 30 k-points): from 10 s (bands at 52 k-points) to 16 s (bands at 77 k-points) on 16 vCPUs (Intel Xeon), summing to 39 s.", "Together these used 90 vCPU-minutes."]}}